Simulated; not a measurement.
{"formula": "Nb3Ir2Se10", "space_group": "P-1", "property": "relaxed structure and formation energy", "method": {"name": "r²SCAN+rVV10", "program": "dft", "known_error": "On layered crystals in our tests, it missed measured formation enthalpies by 0.08 eV per atom and volumes by 1.9% on average. Its competing phases and elements may have used any of our builds. Put on one zero, their energies agreed within 0.13 meV per atom in nine of ten, but about one magnetic run in fifty ended in another state."}, "notes": ["DFT took every step of the relaxation. No distortion of lower symmetry was looked for, except any that an order of spins or orbitals brings, so the crystal may be unstable against one.", "The values with spin–orbit coupling rest on a further run, with no atom moved. All the others leave it out.", "The hull is built from a list of measured and predicted phases of these elements, in the same method. Most of those were relaxed by a learned potential and then loosely by DFT, which in a few left the potential's cell as it was.", "In our tests the cohesive energies of 22 transition metals missed by 0.4 eV per atom on average, and a compound carries its elements' errors in proportion.", "The states at the Fermi level are averaged over about 0.1 eV.", "A label such as Nb1 counts that element's sites, in the structure's order.", "The formation energy is relative to fcc Ir, bcc Nb and trigonal Se.", "Our list of phases has no other structure of this formula, so none was compared."], "caution": "Some of these results are doubtful; see the notes after them.", "values": {"formation_energy_eV_per_atom": -0.705, "energy_above_hull_meV_per_atom": 102, "cohesive_energy_eV_per_atom": 4.87, "band_gap_eV": 0.0, "states_at_fermi_level_per_eV_per_atom": 0.3, "unenhanced_sommerfeld_coefficient_mJ_per_K2_per_mol_of_atoms": 0.7, "density_g_per_cm3": 7.29, "volume_Å3_per_atom": 22.07, "magnetic_order": "none", "formation_energy_with_spin_orbit_eV_per_atom": -0.703, "band_gap_with_spin_orbit_eV": 0.0, "states_at_fermi_level_with_spin_orbit_per_eV_per_atom": 0.3, "dimensions_of_bonding": 2, "is_polar": false, "nearest_neighbours_Å": {"Nb–Se": 2.48, "Ir–Se": 2.5}, "neighbours": {"Ir": "6 Se at 2.50 to 2.61 Å and 2 Nb at 2.99 and 3.33 Å [IrSe₆ octahedron, angles 78 to 105°]", "Nb1": "6 Se (2 at 2.56, 2 at 2.63 and 2 at 2.65 Å), 2 Nb at 3.22 Å and 2 Ir at 3.33 Å [NbSe₆ octahedron, angles 81 to 99°]", "Nb2": "6 Se at 2.48 to 2.76 Å, 1 Ir at 2.99 Å and 1 Nb at 3.22 Å [NbSe₆ octahedron, uneven bonds, angles 76 to 106°]", "Se1, Se2, Se3 and Se5": "2 Nb at 2.48 to 2.76 Å and 1 Ir at 2.50 to 2.61 Å", "Se4": "2 Ir at 2.53 and 2.54 Å and 1 Nb at 2.56 Å"}, "shortest_distances_of_other_pairs_Å": {"Ir–Ir": 3.71}, "lowest_mixture_of_other_formulas": [{"formula": "NbIrSe4", "space_group": "Pmn2_1", "share_of_atoms": 0.8, "formation_energy_eV_per_atom": -0.757, "structure_is_by_analogy": true}, {"formula": "NbSe2", "space_group": "P6_3/mmc", "share_of_atoms": 0.2, "formation_energy_eV_per_atom": -1.009, "structure_is_from": "the Materials Project"}], "energy_above_that_mixture_meV_per_atom": 102}, "structure": {"cell": {"a": 5.857, "b": 7.239, "c": 8.834, "alpha": 109.62, "beta": 109.1, "gamma": 89.69}, "sites": [["Ir", "2i", 0.3712, 0.7943, 0.7918], ["Nb", "1a", 0, 0, 0], ["Nb", "2i", 0.1554, 0.3658, 0.3574], ["Se", "2i", 0.018, 0.9747, 0.6984], ["Se", "2i", 0.1956, 0.4425, 0.6932], ["Se", "2i", 0.229, 0.3518, 0.0897], ["Se", "2i", 0.4038, 0.8616, 0.0992], ["Se", "2i", 0.4092, 0.7317, 0.5036]], "relaxed_in": "r²SCAN+rVV10", "before_relaxation": {"source": "a calculated one from the Materials Project", "space_group": "P-1", "cell": {"a": 5.798, "b": 7.759, "c": 9.258, "alpha": 113.64, "beta": 106.91, "gamma": 90.19}, "sites": [["Ir", "2i", 0.3879, 0.793, 0.793], ["Nb", "1a", 0, 0, 0], ["Nb", "2i", 0.1644, 0.3571, 0.3517], ["Se", "2i", 0.0348, 0.9639, 0.7074], ["Se", "2i", 0.1896, 0.4569, 0.6829], ["Se", "2i", 0.2306, 0.341, 0.0892], ["Se", "2i", 0.3967, 0.8669, 0.0905], ["Se", "2i", 0.4106, 0.7204, 0.5068]]}}, "notes_on_the_results": {"notes": ["Through its 6 Se, Ir shares edges with 1 Ir and 5 Nb. Through its 6 Se, Nb1 shares edges with 4 Ir and 2 Nb. Through its 6 Se, Nb2 shares edges with 3 Ir and 3 Nb.", "The strongest bonds, judged by their lengths, form layers, and the shortest contact between those is Se–Se at 3.57 Å.", "Started from a learned potential's guess instead, DFT relaxes the crystal into another form, which isn't clearly lower.", "No lower state came from starting with parallel or opposed spins."]}, "run_times": {"relaxation_and_ground_state": ["The learned potential PET-MAD, first guess at the structure, which DFT may not use (15 atoms): 17 s on 4 vCPUs (AMD EPYC).", "r²SCAN+rVV10 single point, 12 runs (15 atoms): from 17 s (120 k-points, light settings) to 93 s (112 k-points, spin-polarised, light settings) on 4 vCPUs, summing to 9.2 min.", "r²SCAN+rVV10 single point, 7 runs (spin-polarised, light settings): from 3 s (15 atoms, 112 k-points) to 5 s (30 atoms, 56 k-points) on one H100 GPU, summing to 30 s.", "r²SCAN+rVV10 single point, 4 runs (light settings): from 11 s (15 atoms, 120 k-points) to 38 s (30 atoms, 60 k-points, spin-polarised) on 16 vCPUs (AMD EPYC), summing to 1.8 min.", "r²SCAN+rVV10 relaxation, 2 runs (15 atoms): 4 s (330 k-points, 2 steps) and 16 s (120 k-points, spin-polarised, 18 steps) on one H100 GPU.", "r²SCAN+rVV10 relaxation, 3 runs (15 atoms): from 46 s (120 k-points, 8 steps) to 3.0 min (120 k-points, spin-polarised, 18 steps) on 16 vCPUs, summing to 4.8 min.", "r²SCAN+rVV10 relaxation, 2 runs (15 atoms, 8 steps): 37 s (45 k-points) and 1.7 min (48 k-points) on 4 vCPUs.", "r²SCAN+rVV10 single point with band energies (15 atoms, 175 k-points, bands at 403 k-points): 29 s on 16 vCPUs (AMD EPYC).", "r²SCAN+rVV10 single point with density of states (15 atoms, 60 k-points, 480-point k-mesh for the density of states): 44 s on 4 vCPUs (AMD EPYC).", "r²SCAN+rVV10+SOC single point with density of states (15 atoms, 60 k-points, 480-point k-mesh for the density of states): 5.6 min on 16 vCPUs (AMD EPYC 7R43).", "Together these used 4.2 vCPU-hours and 50 s of an H100."]}}